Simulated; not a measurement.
{"formula": "Zr2ZnGa2", "space_group": "C2/m", "property": "electric field gradients and quadrupole couplings", "method": {"name": "r²SCAN", "program": "dft", "known_error": "In our tests on 74 crystals, 83 quadrupole couplings of various elements lay typically 10% from the measured ones, and within 25% four times in five, though small ones can be far off."}, "notes": ["The gradients are for atoms at rest. Vzz is the tensor's principal value of largest size. A coupling is the size of eQVzz/h, for the isotope's tabulated quadrupole moment Q (Stone, IAEA, INDC(NDS)-0833, 2021). A site's number counts its element's sites in the structure's order."], "caution": "Some of these results are doubtful; see the notes after them.", "structure": {"cell": {"a": 10.218, "b": 4.014, "c": 9.817, "beta": 116.85}, "sites": [["Zr", "4i", 0.0051, 0, 0.1794], ["Zr", "4i", 0.1872, 0, 0.6035], ["Zn", "4i", 0.2868, 0, 0.1629], ["Ga", "4i", 0.3606, 0, 0.9359], ["Ga", "4i", 0.4675, 0, 0.6094]], "relaxed_in": "r²SCAN", "starting_structure": "a calculated one from the Alexandria database"}, "values": {"sites": {"Zr1": {"Vzz_1e21_V_per_m2": -5.27, "asymmetry": 0.43, "isotope": "91Zr", "quadrupole_coupling_size_MHz": 22.4, "highest_NQR_line_MHz": 6.51}, "Zr2": {"Vzz_1e21_V_per_m2": 3.68, "asymmetry": 0.88, "isotope": "91Zr", "quadrupole_coupling_size_MHz": 15.6, "highest_NQR_line_MHz": 4.22}, "Zn": {"Vzz_1e21_V_per_m2": 2.92, "asymmetry": 0.65, "isotope": "67Zn", "quadrupole_coupling_size_MHz": 8.62, "highest_NQR_line_MHz": 2.42}, "Ga1": {"Vzz_1e21_V_per_m2": 5.95, "asymmetry": 0.21, "Vzz_axis": "along a", "isotope": "69Ga", "quadrupole_coupling_size_MHz": 24.6, "highest_NQR_line_MHz": 12.4}, "Ga2": {"Vzz_1e21_V_per_m2": -2.98, "asymmetry": 0.88, "Vzz_axis": "along b", "isotope": "69Ga", "quadrupole_coupling_size_MHz": 12.3, "highest_NQR_line_MHz": 6.91}}}, "ground_state": {"method": "r²SCAN", "program": "dft", "energy_above_hull_meV_per_atom": 21, "magnetic_order": "none"}, "notes_on_the_results": {"notes": ["By Löwdin's projections, Ga1's p orbital along the axis of Vzz holds 0.86 electrons, and the two across it 1.01 each on average; Ga2's p orbital along the axis of Vzz holds 0.94 electrons, and the two across it 0.90 each on average. These counts move charge from anions to cations, so they compare only between sites with like neighbours, and to about 0.03 electron. In our tests an imbalance of under 0.2 electron followed the gradient poorly.", "At Zr1, Zr2 and Zn, a coarser mesh of k-points may change the gradient by up to a quarter, or by 0.04 × 10²¹ V/m² where it is small.", "Where the asymmetry is near 1, Vzz's sign and axis say little."]}, "run_times": {"this_property": ["r²SCAN single point with electric field gradients, 2 runs (10 atoms): 16 s (1,080 k-points) and 40 s (2,240 k-points) on 16 vCPUs (AMD EPYC).", "r²SCAN single point (10 atoms, 540 k-points): 21 s on 16 vCPUs (AMD EPYC).", "Together these used 21 vCPU-minutes."]}}